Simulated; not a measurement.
{"subject": "Diffusion of Sn along the Σ7 (21-30)[0001] symmetric tilt boundary of Ru (hcp)", "series": ["Solutes and the host's own atoms diffusing along the Σ7 (21-30)[0001] symmetric tilt boundary of Ru (hcp), in which the moving element changes", "Diffusion of Sn along grain boundaries of Ru (hcp), in which the boundary changes", "Diffusion of Sn along the Σ7 (21-30)[0001] symmetric tilt boundary of metals, in which the host changes"], "method": "Plane-wave PAW r²SCAN, at a cutoff of 450 eV, with no spin–orbit coupling, zero-point energy, tunnelling or entropy. The periodic cell has 108 sites and one defect, 8.3 Å from its images. Its size is fixed, as are the atoms at its second boundary, 12.2 Å away. The perfect crystal's cell has 96 sites, and meshes that are about as dense. A learned potential proposed the defect's forms and the hops between them, some of several atoms at once, within about 4.5 Å of the boundary. An optimiser of ours then relaxed on r²SCAN's forces the forms that might be lowest, and the forms and saddles of the lowest routes, aiming at 0.03 eV/Å, on 6 k-points and with a Gaussian smearing of 0.25 eV. Those runs had no spin. It passed by those of the host's hops that the potential, corrected by the case's DFT results, put about 0.3 eV or more under their route's top. For some lesser hop it found only a path that stays under the route's top, and no saddle. Hops in which atoms pass from site to site in a ring round the cell were left out. Each relaxed hop was traced from end to end, in steps that move no atom by more than about 1 Å, so a short one may have no points but its ends and its top. No frequencies were calculated. Each energy is a single point on 39 k-points, with a search for lower electronic states, extrapolated from a smearing of 0.15 eV. There the program solves a few k-points and interpolates to the rest, and the search's trials take a coarser mesh. The other methods are such single points on r²SCAN's deciding structures, on 39 k-points, scaled to their own volume of Ru: PBEsol (360 eV, lengths × 0.9954) and RPBE (360 eV, lengths × 1.0116). Lengths, charges and moments are r²SCAN's. A route is a chain of hops that carries Sn on without end, at least partly along the named direction, and its migration barrier is its highest point over that defect's lowest form. A guest and its vacancy or extra atom travel together, within about half the cell's width, so routes on which they part are left out. Each activation energy counts from the lowest state in its own cell, so where the boundary binds the mover it can have a higher one than the crystal and still carry more. An activation energy adds the cost of forming that defect from the lowest state of Sn in the same cell, with the host's atoms taken from or given to the perfect crystal.", "known_errors": "In random cases without a gap, a second search, twice as hard and on another potential, changed the easiest direction's value by 0.03 eV on average (2% of the mean value), and by over 0.1 eV in 4 of 32, and the other direction's by 0.02 eV on average (1% of the mean value), and by over 0.1 eV in 3 of 32. In tests, mostly of metals' grain boundaries, a new search in a cell of about twice the area changed the easiest direction's value by 0.15 eV on average (8% of the mean value), and by over 0.1 eV in 7 of 12, and the other direction's by 0.13 eV on average (6% of the mean value), and by over 0.1 eV in 3 of 11. One ordered boundary or interface at 0 K isn't a real one, which is more disordered and has many routes.", "lab_check": "This sort missed its lab check, of activation energies in metals. Differences between guests in one metal were off by 0.41 eV, or 148% of their measured size. Differences between metals' self-diffusion were off by 0.50 eV, or 54% of their measured size. Most guests' measurements are of the triple product, which includes segregation, and were compared with the route's top over the guest in the perfect crystal. The median of three of our higher-energy boundaries stood for a polycrystal. Each was taken in its easiest direction, though a real polycrystal needs the harder ones too.", "clean_boundary": {"method": "r²SCAN", "crystal": "hcp", "sigma": 7, "disorientation_deg": 21.79, "energy_J_m2": 1.841, "excess_volume_A": 0.29, "work_of_separation_J_m2": 5.22, "roomiest_hole_radius_A": 2.02, "roomiest_hole_radius_in_the_bulk_A": 1.89, "repeat_in_coincidence_cells": 1, "found_by": "A search of 1,330 trials on interatomic potentials, ranked by the learned PET-MAD, varied the grains' slide, the boundary's number of atoms and its repeat, at the crystal's composition. r²SCAN relaxed the lowest candidates, and this is the lowest of those that ended soundly, or the simplest that ties with it."}, "doubts": ["Some of these results are doubtful; see the notes after them."], "in_the_perfect_crystal": [{"defect": "Sn on a site", "searched": {"PET-MAD": {"starts": 5, "forms": 1}, "r²SCAN": {"forms": 1}}, "forms": [{"form": "A", "Sn": {"neighbours_A": {"Ru": [2.72, 2.72, 2.72, 2.72, 2.72, 2.72, 2.76, 2.76, 2.76, 2.76, 2.76, 2.77]}, "next_atom_beyond_those_A": 3.78, "Voronoi_volume_A3": 14.5, "from_the_nearest_Ru_site_A": 0.0, "Bader_charge_e": 0.64}, "over_the_lowest_form_eV": {"r²SCAN": 0.0}}], "lowest_form_over_the_lowest_state_of_Sn_here_eV": {"r²SCAN": 0.0, "PBEsol": 0.0, "RPBE": 0.0}}, {"defect": "Sn in place of Ru, with one Ru vacancy", "searched": {"PET-MAD": {"starts": 40, "forms": 8, "paths": 30}, "r²SCAN": {"forms": 3, "paths": 3, "further_tops_looked_at": 3}}, "forms": [{"form": "A", "Sn": {"neighbours_A": {"Ru": [2.66, 2.66, 2.69, 2.69, 2.76, 2.76, 2.77, 2.82, 2.82, 2.83, 2.83]}, "next_atom_beyond_those_A": 3.67, "Voronoi_volume_A3": 16.1, "from_the_nearest_Ru_site_A": 0.16, "Bader_charge_e": 0.6}, "emptiest_Ru_site_before_it_was_emptied": {"neighbours_A": {"Ru": [2.64, 2.64, 2.64, 2.64, 2.64, 2.64, 2.7, 2.7, 2.7, 2.7, 2.7, 2.7]}, "next_atom_beyond_those_A": 3.78, "Voronoi_volume_A3": 13.5}, "nearest_atom_to_that_site_now_A": 2.48, "Sn_to_that_A": 2.48, "over_the_lowest_form_eV": {"r²SCAN": 0.0}}, {"form": "B", "Sn": {"neighbours_A": {"Ru": [2.68, 2.68, 2.7, 2.71, 2.71, 2.73, 2.77, 2.77, 2.81, 2.82, 2.9]}, "next_atom_beyond_those_A": 3.67, "Voronoi_volume_A3": 16.0, "from_the_nearest_Ru_site_A": 0.13, "Bader_charge_e": 0.59}, "emptiest_Ru_site_before_it_was_emptied": {"neighbours_A": {"Ru": [2.64, 2.64, 2.64, 2.64, 2.64, 2.64, 2.7, 2.7, 2.7, 2.7, 2.7, 2.7]}, "next_atom_beyond_those_A": 3.78, "Voronoi_volume_A3": 13.5}, "nearest_atom_to_that_site_now_A": 2.57, "Sn_to_that_A": 2.57, "over_the_lowest_form_eV": {"r²SCAN": 0.1}}], "lowest_form_over_the_lowest_state_of_Sn_here_eV": {"r²SCAN": 2.25, "PBEsol": 2.44, "RPBE": 2.1}, "main_hops": [{"hop": 1, "between_forms": ["B", "B"], "atoms_that_move_A": [["Sn", 2.44]], "Sn_at_the_top": {"neighbours_A": {"Ru": [2.46, 2.52, 2.52, 2.59, 2.9, 2.9, 2.91, 2.91]}, "next_atom_beyond_those_A": 3.49, "Voronoi_volume_A3": 17.8, "Bader_charge_e": 0.67}, "top_over_its_two_ends_eV": {"r²SCAN": [0.96, 0.96]}, "top_over_the_lowest_form_eV": {"r²SCAN": 1.06}}, {"hop": 2, "between_forms": ["B", "one that isn't listed"], "atoms_that_move_A": [["Ru", 2.6]], "Ru_at_the_top": {"neighbours_A": {"Ru": [2.38, 2.44, 2.44, 2.54, 2.79, 2.79, 2.84, 2.84]}, "next_atom_beyond_those_A": 3.42, "Voronoi_volume_A3": 16.8, "Bader_charge_e": 0.08}, "top_over_the_lowest_form_eV": {"r²SCAN": 2.52}}, {"hop": 3, "between_forms": ["B", "B"], "atoms_that_move_A": [["Ru", 2.8]], "Ru_at_the_top": {"neighbours_A": {"Ru": [2.35, 2.48, 2.48, 2.79, 2.79, 2.79, 2.79], "Sn": [2.63]}, "next_atom_beyond_those_A": 3.43, "Voronoi_volume_A3": 16.9, "Bader_charge_e": -0.01}, "top_over_its_two_ends_eV": {"r²SCAN": [2.44, 2.44]}, "top_over_the_lowest_form_eV": {"r²SCAN": 2.53}}], "lowest_route_in_any_direction": {"hops_in_a_repeat": 5, "repeat_A": 2.7, "highest_hop": 3, "migration_barrier_eV": {"r²SCAN": 2.53, "PBEsol": 2.62, "RPBE": 2.34}}}, {"defect": "Sn as an interstitial, or on a site beside an interstitial Ru atom", "not_calculated": "The learned potential put this defect's forms, and any routes that it found, over 1 eV above another's."}], "at_the_boundary": [{"defect": "Sn on a site", "searched": {"PET-MAD": {"starts": 35, "forms": 19}, "r²SCAN": {"forms": 1}}, "forms": [{"form": "A", "Sn": {"height_A": 0.69, "neighbours_A": {"Ru": [2.71, 2.74, 2.76, 2.87, 2.87, 2.93, 2.93, 2.96, 2.97, 3.03, 3.03, 3.26, 3.35]}, "next_atom_beyond_those_A": 3.44, "Voronoi_volume_A3": 17.6, "from_the_nearest_Ru_site_A": 0.34, "Bader_charge_e": 0.6}, "over_the_lowest_form_eV": {"r²SCAN": 0.0}}], "lowest_form_over_the_lowest_state_of_Sn_here_eV": {"r²SCAN": 0.0, "PBEsol": 0.0, "RPBE": 0.0}}, {"defect": "Sn in place of Ru, with one Ru vacancy", "searched": {"PET-MAD": {"starts": 292, "forms": 248, "paths": 420}, "r²SCAN": {"forms": 20, "paths": 18, "further_tops_looked_at": 8}}, "forms": [{"form": "A", "Sn": {"height_A": 0.7, "neighbours_A": {"Ru": [2.84, 2.85, 2.85, 2.86, 2.86, 2.9, 2.9, 2.94, 3.04, 3.12, 3.31, 3.32]}, "next_atom_beyond_those_A": 3.6, "Voronoi_volume_A3": 19.1, "from_the_nearest_Ru_site_A": 0.59, "Bader_charge_e": 0.5}, "emptiest_Ru_site_before_it_was_emptied": {"height_A": 0.61, "neighbours_A": {"Ru": [2.38, 2.41, 2.55, 2.62, 2.62, 2.65, 2.65, 2.69, 2.91, 3.07, 3.07]}, "next_atom_beyond_those_A": 3.51, "Voronoi_volume_A3": 14.0}, "nearest_atom_to_that_site_now_A": 1.89, "Sn_to_that_A": 1.89, "over_the_lowest_form_eV": {"r²SCAN": 0.0}}, {"form": "B", "Sn": {"height_A": 0.85, "neighbours_A": {"Ru": [2.54, 2.66, 2.66, 2.73, 2.78, 2.86, 2.86, 2.94, 2.94, 3.01, 3.11, 3.19]}, "next_atom_beyond_those_A": 3.48, "Voronoi_volume_A3": 16.1, "from_the_nearest_Ru_site_A": 0.21, "Bader_charge_e": 0.54}, "emptiest_Ru_site_before_it_was_emptied": {"height_A": 0.61, "neighbours_A": {"Ru": [2.38, 2.41, 2.55, 2.62, 2.62, 2.65, 2.65, 2.69, 2.91, 3.07, 3.07]}, "next_atom_beyond_those_A": 3.51, "Voronoi_volume_A3": 14.0}, "nearest_atom_to_that_site_now_A": 2.12, "Sn_to_that_A": 4.77, "over_the_lowest_form_eV": {"r²SCAN": 1.0}}, {"form": "C", "Sn": {"height_A": 1.9, "neighbours_A": {"Ru": [2.52, 2.61, 2.68, 2.7, 2.71, 2.72, 2.74, 2.81, 2.85, 2.98]}, "next_atom_beyond_those_A": 3.63, "Voronoi_volume_A3": 16.2, "from_the_nearest_Ru_site_A": 0.15, "Bader_charge_e": 0.58}, "emptiest_Ru_site_before_it_was_emptied": {"height_A": 0.61, "neighbours_A": {"Ru": [2.38, 2.41, 2.55, 2.62, 2.62, 2.65, 2.65, 2.69, 2.91, 3.07, 3.07]}, "next_atom_beyond_those_A": 3.51, "Voronoi_volume_A3": 14.0}, "nearest_atom_to_that_site_now_A": 2.13, "Sn_to_that_A": 2.48, "over_the_lowest_form_eV": {"r²SCAN": 1.14}}, {"form": "D", "Sn": {"height_A": 0.75, "neighbours_A": {"Ru": [2.67, 2.69, 2.69, 2.78, 2.81, 2.81, 2.82, 2.85, 2.91, 2.94, 2.95, 3.14]}, "next_atom_beyond_those_A": 3.75, "Voronoi_volume_A3": 16.0, "from_the_nearest_Ru_site_A": 0.28, "Bader_charge_e": 0.52}, "emptiest_Ru_site_before_it_was_emptied": {"height_A": 0.61, "neighbours_A": {"Ru": [2.38, 2.41, 2.55, 2.62, 2.62, 2.65, 2.65, 2.69, 2.91, 3.07, 3.07]}, "next_atom_beyond_those_A": 3.51, "Voronoi_volume_A3": 14.0}, "nearest_atom_to_that_site_now_A": 1.88, "Sn_to_that_A": 4.1, "over_the_lowest_form_eV": {"r²SCAN": 1.15}}, {"form": "E", "Sn": {"height_A": 0.85, "neighbours_A": {"Ru": [2.62, 2.64, 2.7, 2.71, 2.83, 2.89, 3.07, 3.19, 3.24, 3.26]}, "next_atom_beyond_those_A": 3.36, "Voronoi_volume_A3": 19.2, "from_the_nearest_Ru_site_A": 0.51, "Bader_charge_e": 0.51}, "emptiest_Ru_site_before_it_was_emptied": {"height_A": 0.81, "neighbours_A": {"Ru": [2.59, 2.59, 2.64, 2.64, 2.65, 2.71, 2.71, 2.72, 2.83, 2.88, 2.9, 2.91]}, "next_atom_beyond_those_A": 3.82, "Voronoi_volume_A3": 14.3}, "nearest_atom_to_that_site_now_A": 2.12, "Sn_to_that_A": 2.12, "over_the_lowest_form_eV": {"r²SCAN": 1.71}}, {"form": "F", "Sn": {"height_A": 0.84, "neighbours_A": {"Ru": [2.65, 2.7, 2.71, 2.71, 2.72, 2.76, 2.84, 2.87, 2.97, 2.98, 2.99]}, "next_atom_beyond_those_A": 3.77, "Voronoi_volume_A3": 16.8, "from_the_nearest_Ru_site_A": 0.1, "Bader_charge_e": 0.53}, "emptiest_Ru_site_before_it_was_emptied": {"height_A": 2.08, "neighbours_A": {"Ru": [2.64, 2.64, 2.65, 2.65, 2.67, 2.69, 2.71, 2.71, 2.71, 2.74, 2.77, 2.79]}, "next_atom_beyond_those_A": 3.6, "Voronoi_volume_A3": 13.9}, "nearest_atom_to_that_site_now_A": 2.58, "Sn_to_that_A": 2.69, "over_the_lowest_form_eV": {"r²SCAN": 1.89}}, {"form": "G", "Sn": {"height_A": 1.98, "neighbours_A": {"Ru": [2.55, 2.61, 2.66, 2.69, 2.7, 2.75, 2.82, 2.83, 2.84, 2.86]}, "next_atom_beyond_those_A": 3.59, "Voronoi_volume_A3": 16.6, "from_the_nearest_Ru_site_A": 0.16, "Bader_charge_e": 0.57}, "emptiest_Ru_site_before_it_was_emptied": {"height_A": 2.08, "neighbours_A": {"Ru": [2.64, 2.64, 2.65, 2.65, 2.67, 2.69, 2.71, 2.71, 2.71, 2.74, 2.77, 2.79]}, "next_atom_beyond_those_A": 3.6, "Voronoi_volume_A3": 13.9}, "nearest_atom_to_that_site_now_A": 2.49, "Sn_to_that_A": 2.49, "over_the_lowest_form_eV": {"r²SCAN": 2.28}}, {"form": "H", "Sn": {"height_A": 1.99, "neighbours_A": {"Ru": [2.69, 2.69, 2.7, 2.71, 2.73, 2.74, 2.81, 2.83, 2.84, 2.94, 2.98]}, "next_atom_beyond_those_A": 3.41, "Voronoi_volume_A3": 16.6, "from_the_nearest_Ru_site_A": 0.16, "Bader_charge_e": 0.59}, "emptiest_Ru_site_before_it_was_emptied": {"height_A": 0.81, "neighbours_A": {"Ru": [2.59, 2.59, 2.64, 2.64, 2.65, 2.71, 2.71, 2.72, 2.83, 2.88, 2.9, 2.91]}, "next_atom_beyond_those_A": 3.82, "Voronoi_volume_A3": 14.3}, "nearest_atom_to_that_site_now_A": 2.51, "Sn_to_that_A": 2.55, "over_the_lowest_form_eV": {"r²SCAN": 2.48}}], "main_hops": [{"hop": 1, "between_forms": ["E", "D"], "atoms_that_move_A": [["Ru", 1.91], ["Sn", 1.88]], "Sn_at_the_top": {"height_A": 0.72, "neighbours_A": {"Ru": [2.57, 2.58, 2.63, 2.7]}, "next_atom_beyond_those_A": 2.98, "Voronoi_volume_A3": 19.6, "Bader_charge_e": 0.56}, "top_over_its_two_ends_eV": {"r²SCAN": [0.13, 0.69]}, "top_over_the_lowest_form_eV": {"r²SCAN": 1.84}}, {"hop": 2, "between_forms": ["E", "B"], "atoms_that_move_A": [["Ru", 2.5], ["Ru", 2.24]], "Ru_at_the_top": {"height_A": 0.88, "neighbours_A": {"Ru": [2.33, 2.5, 2.51, 2.56]}, "next_atom_beyond_those_A": 2.82, "Voronoi_volume_A3": 16.6, "Bader_charge_e": -0.02}, "top_over_its_two_ends_eV": {"r²SCAN": [0.74, 1.46]}, "top_over_the_lowest_form_eV": {"r²SCAN": 2.46}}, {"hop": 3, "between_forms": ["H", "F"], "atoms_that_move_A": [["Sn", 2.54]], "Sn_at_the_top": {"height_A": 1.55, "neighbours_A": {"Ru": [2.54, 2.54, 2.54, 2.59]}, "next_atom_beyond_those_A": 2.88, "Voronoi_volume_A3": 18.5, "Bader_charge_e": 0.63}, "top_over_its_two_ends_eV": {"r²SCAN": [0.58, 1.17]}, "top_over_the_lowest_form_eV": {"r²SCAN": 3.06}}, {"hop": 4, "between_forms": ["one that isn't listed", "one that isn't listed"], "atoms_that_move_A": [["Ru", 2.73]], "Ru_at_the_top": {"height_A": 1.4, "neighbours_A": {"Ru": [2.32, 2.42, 2.53, 2.58, 2.89, 2.95, 2.98, 2.99]}, "next_atom_beyond_those_A": 3.38, "Voronoi_volume_A3": 18.1, "Bader_charge_e": 0.06}, "top_over_the_lowest_form_eV": {"r²SCAN": 3.12}}, {"hop": 5, "between_forms": ["one that isn't listed", "one that isn't listed"], "atoms_that_move_A": [["Ru", 3.03], ["Ru", 2.27]], "Ru_at_the_top": {"height_A": 0.14, "neighbours_A": {"Ru": [2.42, 2.43, 2.53, 2.62, 2.85, 2.94, 3.03]}, "next_atom_beyond_those_A": 3.18, "Voronoi_volume_A3": 18.8, "Bader_charge_e": 0.08}, "top_over_the_lowest_form_eV": {"r²SCAN": 3.16}}, {"hop": 6, "between_forms": ["G", "C"], "atoms_that_move_A": [["Ru", 2.81]], "Ru_at_the_top": {"height_A": 1.01, "neighbours_A": {"Ru": [2.4, 2.43, 2.57, 2.57, 2.69, 2.77], "Sn": [2.56]}, "next_atom_beyond_those_A": 3.1, "Voronoi_volume_A3": 16.5, "Bader_charge_e": -0.08}, "top_over_its_two_ends_eV": {"r²SCAN": [0.93, 2.08]}, "top_over_the_lowest_form_eV": {"r²SCAN": 3.22}}], "lowest_route_along_[0001]": {"hops_in_a_repeat": 8, "repeat_A": {"[0001]": 4.26, "[4-510]": 0.0}, "highest_hop": 2, "migration_barrier_eV": {"r²SCAN": 2.46, "PBEsol": 2.63, "RPBE": 2.31}}, "lowest_route_along_[4-510]": {"hops_in_a_repeat": 17, "repeat_A": {"[0001]": 0.0, "[4-510]": 7.15}, "highest_hop": 6, "migration_barrier_eV": {"r²SCAN": 3.22, "PBEsol": 3.43, "RPBE": 3.02}}}, {"defect": "Sn as an interstitial, or on a site beside an interstitial Ru atom", "searched": {"PET-MAD": {"starts": 207, "forms": 124, "paths": 1534}, "r²SCAN": {"forms": 29, "paths": 15, "further_tops_looked_at": 22}}, "forms": [{"form": "A", "Sn": {"height_A": 0.6, "neighbours_A": {"Ru": [2.75, 2.77, 2.79, 2.96, 2.96, 2.97, 2.97, 3.0, 3.0, 3.03, 3.03, 3.41, 3.43, 3.47, 3.52, 3.53, 3.53]}, "next_atom_beyond_those_A": 4.4, "Voronoi_volume_A3": 18.5, "from_the_nearest_Ru_site_A": 0.42, "Bader_charge_e": 0.58}, "Ru_atom_farthest_off_a_site": {"height_A": 0.49, "neighbours_A": {"Ru": [2.14, 2.49, 2.54, 2.54, 2.59, 2.6, 2.61, 2.61, 2.69]}, "next_atom_beyond_those_A": 3.46, "Voronoi_volume_A3": 13.3, "from_the_nearest_Ru_site_A": 1.49}, "Sn_to_that_A": 4.41, "host_atoms_well_off_their_sites": 1, "over_the_lowest_form_eV": {"r²SCAN": 0.0}}, {"form": "B", "Sn": {"height_A": 2.15, "neighbours_A": {"Ru": [2.58, 2.62, 2.65, 2.72, 2.75, 2.83, 2.85, 3.03, 3.04, 3.06, 3.1]}, "next_atom_beyond_those_A": 3.47, "Voronoi_volume_A3": 16.8, "from_the_nearest_Ru_site_A": 0.28, "Bader_charge_e": 0.57}, "Ru_atom_farthest_off_a_site": {"height_A": 0.48, "neighbours_A": {"Ru": [2.16, 2.49, 2.56, 2.56, 2.58, 2.59, 2.64, 2.66, 2.71]}, "next_atom_beyond_those_A": 3.51, "Voronoi_volume_A3": 13.6, "from_the_nearest_Ru_site_A": 1.47}, "Sn_to_that_A": 3.63, "host_atoms_well_off_their_sites": 2, "over_the_lowest_form_eV": {"r²SCAN": 0.97}}, {"form": "C", "Sn": {"height_A": 2.52, "neighbours_A": {"Ru": [2.5, 2.61, 2.62, 2.71, 2.72, 2.73, 2.81, 2.82, 2.83, 2.9]}, "next_atom_beyond_those_A": 3.4, "Voronoi_volume_A3": 15.6, "from_the_nearest_Ru_site_A": 0.26, "Bader_charge_e": 0.57}, "Ru_atom_farthest_off_a_site": {"height_A": 0.56, "neighbours_A": {"Ru": [2.23, 2.36, 2.37, 2.5, 2.55]}, "next_atom_beyond_those_A": 2.85, "Voronoi_volume_A3": 14.3, "from_the_nearest_Ru_site_A": 1.28}, "Sn_to_that_A": 4.04, "host_atoms_well_off_their_sites": 3, "over_the_lowest_form_eV": {"r²SCAN": 1.38}}, {"form": "D", "Sn": {"height_A": 2.12, "neighbours_A": {"Ru": [2.68, 2.69, 2.72, 2.72, 2.73, 2.73, 2.73, 2.73, 2.77, 2.85, 2.85, 2.9]}, "next_atom_beyond_those_A": 3.59, "Voronoi_volume_A3": 14.8, "from_the_nearest_Ru_site_A": 0.05, "Bader_charge_e": 0.63}, "Ru_atom_farthest_off_a_site": {"height_A": 0.47, "neighbours_A": {"Ru": [2.14, 2.48, 2.55, 2.55, 2.55, 2.56, 2.62, 2.63, 2.68]}, "next_atom_beyond_those_A": 3.46, "Voronoi_volume_A3": 13.1, "from_the_nearest_Ru_site_A": 1.47}, "Sn_to_that_A": 4.46, "host_atoms_well_off_their_sites": 1, "over_the_lowest_form_eV": {"r²SCAN": 1.76}}, {"form": "E", "Sn": {"height_A": 2.04, "neighbours_A": {"Ru": [2.61, 2.64, 2.64, 2.65, 2.67, 2.7, 2.74, 2.74, 2.74, 2.74, 2.88, 2.94]}, "next_atom_beyond_those_A": 3.65, "Voronoi_volume_A3": 14.2, "from_the_nearest_Ru_site_A": 0.11, "Bader_charge_e": 0.66}, "Ru_atom_farthest_off_a_site": {"height_A": 0.48, "neighbours_A": {"Ru": [2.13, 2.49, 2.54, 2.54, 2.56, 2.67, 2.67, 2.72], "Sn": [2.65]}, "next_atom_beyond_those_A": 3.47, "Voronoi_volume_A3": 13.4, "from_the_nearest_Ru_site_A": 1.47}, "Sn_to_that_A": 2.65, "host_atoms_well_off_their_sites": 1, "over_the_lowest_form_eV": {"r²SCAN": 2.05}}, {"form": "F", "Sn": {"height_A": 1.66, "neighbours_A": {"Ru": [2.36, 2.51, 2.54, 2.59, 2.64, 2.67, 2.69, 2.81, 2.82]}, "next_atom_beyond_those_A": 3.44, "Voronoi_volume_A3": 14.8, "from_the_nearest_Ru_site_A": 0.7, "Bader_charge_e": 0.62}, "Ru_atom_farthest_off_a_site": {"height_A": 0.64, "neighbours_A": {"Sn": [2.36], "Ru": [2.4, 2.43, 2.47, 2.48, 2.64, 2.64, 2.73, 2.78]}, "next_atom_beyond_those_A": 3.3, "Voronoi_volume_A3": 13.4, "from_the_nearest_Ru_site_A": 1.67}, "Sn_to_that_A": 2.36, "host_atoms_well_off_their_sites": 2, "over_the_lowest_form_eV": {"r²SCAN": 2.11}}, {"form": "G", "Sn": {"height_A": 2.18, "neighbours_A": {"Ru": [2.67, 2.71, 2.71, 2.73, 2.83, 2.85, 2.85, 3.0, 3.05, 3.13, 3.13, 3.3, 3.3]}, "next_atom_beyond_those_A": 3.69, "Voronoi_volume_A3": 17.4, "from_the_nearest_Ru_site_A": 0.28, "Bader_charge_e": 0.58}, "Ru_atom_farthest_off_a_site": {"height_A": 0.32, "neighbours_A": {"Ru": [2.28, 2.45, 2.47, 2.48, 2.49, 2.58]}, "next_atom_beyond_those_A": 2.86, "Voronoi_volume_A3": 14.4, "from_the_nearest_Ru_site_A": 1.55}, "Sn_to_that_A": 3.13, "host_atoms_well_off_their_sites": 4, "over_the_lowest_form_eV": {"r²SCAN": 2.69}}], "main_hops": [{"hop": 1, "between_forms": ["B", "F"], "atoms_that_move_A": [["Ru", 2.47], ["Sn", 2.36]], "Sn_at_the_top": {"height_A": 1.74, "neighbours_A": {"Ru": [2.4, 2.5, 2.54, 2.56, 2.59, 2.74, 2.84, 2.99, 3.06]}, "next_atom_beyond_those_A": 3.29, "Voronoi_volume_A3": 15.3, "Bader_charge_e": 0.64}, "top_over_its_two_ends_eV": {"r²SCAN": [1.74, 0.59]}, "top_over_the_lowest_form_eV": {"r²SCAN": 2.71}}, {"hop": 2, "between_forms": ["C", "G"], "atoms_that_move_A": [["Ru", 1.58], ["Ru", 1.23], ["Ru", 1.21]], "Ru_at_the_top": {"height_A": 0.52, "neighbours_A": {"Ru": [2.39, 2.41, 2.45, 2.45, 2.47, 2.51, 2.76, 2.9]}, "next_atom_beyond_those_A": 3.3, "Voronoi_volume_A3": 14.2, "Bader_charge_e": -0.01}, "top_over_its_two_ends_eV": {"r²SCAN": [1.5, 0.19]}, "top_over_the_lowest_form_eV": {"r²SCAN": 2.88}}, {"hop": 3, "between_forms": ["D", "E"], "atoms_that_move_A": [["Ru", 2.74], ["Sn", 2.63], ["Ru", 2.54], ["Ru", 2.48]], "Sn_at_the_top": {"height_A": 1.95, "neighbours_A": {"Ru": [2.59, 2.6, 2.61, 2.64, 2.68, 2.93, 2.93, 2.96, 3.02]}, "next_atom_beyond_those_A": 3.36, "Voronoi_volume_A3": 17.3, "Bader_charge_e": 0.65}, "top_over_its_two_ends_eV": {"r²SCAN": [2.69, 2.4]}, "top_over_the_lowest_form_eV": {"r²SCAN": 4.45}}], "lowest_route_along_[0001]": {"hops_in_a_repeat": 6, "repeat_A": {"[0001]": 4.26, "[4-510]": 0.0}, "highest_hop": 2, "migration_barrier_eV": {"r²SCAN": 2.88, "PBEsol": 3.06, "RPBE": 2.69}}, "lowest_route_along_[4-510]": {"hops_in_a_repeat": 11, "repeat_A": {"[0001]": 0.0, "[4-510]": 7.15}, "highest_hop": 3, "migration_barrier_eV": {"r²SCAN": 4.45, "PBEsol": 4.8, "RPBE": 4.19}}}], "result": {"in the perfect crystal": {"carried_in_r²SCAN_by": "Sn in place of Ru, with one Ru vacancy", "activation_energy_eV": {"r²SCAN": 4.78, "PBEsol": 5.06, "RPBE": 4.44}}, "along [0001]": {"carried_in_r²SCAN_by": "Sn in place of Ru, with one Ru vacancy", "activation_energy_eV": {"r²SCAN": 3.36, "PBEsol": 3.58, "RPBE": 3.15}}, "along [4-510]": {"carried_in_r²SCAN_by": "Sn in place of Ru, with one Ru vacancy", "activation_energy_eV": {"r²SCAN": 4.11, "PBEsol": 4.38, "RPBE": 3.86}}, "segregation_energy_eV_negative_if_bound": {"r²SCAN": -1.56, "PBEsol": -1.64, "RPBE": -1.5}, "easiest_top_over_the_lowest_state_in_the_perfect_crystal_eV": {"r²SCAN": 1.79, "PBEsol": 1.93, "RPBE": 1.65}, "easiest_direction_less_the_perfect_crystal_eV": {"r²SCAN": -1.43, "PBEsol": -1.48, "RPBE": -1.29}, "agreement": "The methods agree on the sign. In r²SCAN, PBEsol and RPBE the activation energy is lower along the boundary. They span 0.19 eV, or 13% of the largest.", "with_the_segregation_energy_counted": {"about": "That difference plus the segregation energy is the change in the activation energy of the flux of Sn, while it's dilute and in equilibrium with the perfect crystal. A strongly bound one soon fills its sites, and then gains less.", "easiest_direction_less_the_perfect_crystal_eV": {"r²SCAN": -2.99, "PBEsol": -3.13, "RPBE": -2.8}, "agreement": "The methods agree on the sign. In r²SCAN, PBEsol and RPBE that flux has a lower activation energy along the boundary. They span 0.33 eV, or 11% of the largest."}, "log10_rates": {"about": "The common logarithm of (kT/h) exp(−E/kT), per second, with that activation energy as E. The prefactor is assumed, and entropies and correlation are left out, so it may be off by a few powers of ten.", "at_100_C": {"easiest direction": {"r²SCAN": -32.5, "PBEsol": -35.5, "RPBE": -29.7, "spread": 5.8}, "perfect crystal": {"r²SCAN": -51.7, "PBEsol": -55.4, "RPBE": -47.1, "spread": 8.3}}, "at_400_C": {"easiest direction": {"r²SCAN": -12.0, "PBEsol": -13.7, "RPBE": -10.4, "spread": 3.3}, "perfect crystal": {"r²SCAN": -22.6, "PBEsol": -24.7, "RPBE": -20.1, "spread": 4.6}}}}, "structures": {"of": "Sn in place of Ru, with one Ru vacancy, at the boundary, relaxed in r²SCAN", "cell_A": [[4.2623, 7.1544, 0.0], [-4.2623, 7.1544, 0.0], [0.0, 0.0, 24.4834]], "boundary_at_z_A": 12.24, "symbols": "Ru Ru Ru Ru Ru Ru Ru Ru Ru Ru Ru Ru Ru Ru Ru Ru Ru Ru Ru Ru Ru Ru Ru Ru Ru Ru Ru Ru Ru Ru Ru Ru Ru Ru Ru Ru Ru Ru Ru Ru Ru Ru Ru Ru Ru Ru Ru Ru Ru Ru Ru Ru Ru Ru Ru Ru Ru Ru Ru Ru Ru Ru Ru Ru Ru Ru Ru Ru Ru Ru Ru Ru Ru Ru Ru Ru Ru Ru Ru Ru Ru Ru Ru Ru Ru Ru Ru Ru Ru Ru Ru Ru Ru Ru Ru Ru Ru Ru Ru Ru Ru Ru Ru Ru Ru Ru Sn", "lowest_form_A": [[1.07, 2.71, 0.56], [3.2, 4.31, 0.59], [1.07, 0.13, 0.99], [3.2, 1.68, 1.77], [1.07, 2.33, 22.51], [3.2, 6.45, 23.43], [1.07, 4.99, 23.68], [3.2, 1.66, 23.88], [1.07, 9.87, 0.56], [3.2, 11.46, 0.59], [1.07, 7.28, 0.99], [3.2, 8.84, 1.77], [1.07, 9.48, 22.51], [3.2, 13.6, 23.43], [1.07, 12.14, 23.68], [3.2, 8.81, 23.88], [1.07, 4.8, 2.08], [3.2, 6.29, 2.35], [1.07, 2.22, 3.14], [3.2, 3.77, 3.31], [1.07, 6.83, 3.86], [3.2, 1.19, 4.3], [1.07, 4.27, 4.79], [3.19, 5.81, 5.06], [1.07, 1.7, 5.76], [3.19, 3.23, 6.0], [1.07, 6.31, 6.58], [3.19, 0.67, 6.94], [1.07, 3.76, 7.48], [3.19, 5.28, 7.69], [1.07, 1.22, 8.44], [3.2, 2.73, 8.69], [1.07, 5.78, 9.2], [3.18, 0.16, 9.6], [1.07, 3.2, 10.18], [3.2, 4.76, 10.31], [1.07, 0.74, 11.28], [3.21, 2.15, 11.45], [3.2, 4.49, 12.74], [1.07, 2.9, 12.82], [3.3, 7.05, 13.28], [1.07, 5.52, 13.81], [3.2, 2.4, 14.3], [1.07, 0.92, 14.59], [3.19, 4.96, 15.33], [1.07, 3.44, 15.5], [3.19, 0.35, 16.06], [1.07, 5.98, 16.42], [3.19, 2.9, 17.0], [1.07, 1.36, 17.26], [3.19, 5.46, 17.94], [1.07, 3.93, 18.21], [3.2, 0.84, 18.74], [1.07, 6.47, 19.14], [3.2, 3.39, 19.67], [1.07, 1.86, 19.9], [3.2, 5.93, 20.62], [1.07, 4.4, 20.9], [3.2, 1.34, 21.34], [1.07, 6.97, 21.78], [3.2, 3.91, 22.4], [1.07, 11.96, 2.08], [3.2, 13.45, 2.35], [1.07, 9.37, 3.14], [3.2, 10.92, 3.31], [1.07, 13.98, 3.85], [3.2, 8.34, 4.3], [1.07, 11.42, 4.78], [3.2, 12.96, 5.06], [1.07, 8.84, 5.77], [3.2, 10.38, 6.0], [1.07, 13.47, 6.54], [3.2, 7.83, 6.94], [1.07, 10.91, 7.46], [3.2, 12.44, 7.69], [1.07, 8.37, 8.38], [3.2, 9.88, 8.69], [1.07, 12.92, 9.11], [3.22, 7.31, 9.61], [1.07, 10.4, 10.14], [3.19, 11.92, 10.31], [3.19, 9.31, 11.45], [1.06, 12.67, 11.61], [3.2, 11.64, 12.74], [1.07, 10.12, 12.86], [3.09, 14.21, 13.28], [1.07, 12.6, 14.0], [3.2, 9.56, 14.3], [1.06, 8.05, 14.59], [3.21, 12.11, 15.33], [1.06, 10.57, 15.55], [3.2, 7.5, 16.06], [1.07, 13.14, 16.5], [3.2, 10.05, 17.0], [1.07, 8.5, 17.26], [3.21, 12.62, 17.94], [1.07, 11.08, 18.22], [3.2, 7.99, 18.74], [1.07, 13.62, 19.15], [3.2, 10.55, 19.67], [1.07, 9.01, 19.9], [3.2, 13.08, 20.62], [1.07, 11.55, 20.91], [3.2, 8.49, 21.34], [1.07, 14.12, 21.78], [3.2, 11.06, 22.4], [1.07, 7.39, 11.54]], "top_of_the_easiest_route_A": [[1.07, 2.71, 0.56], [3.2, 4.31, 0.59], [1.07, 0.13, 0.99], [3.2, 1.68, 1.77], [1.07, 2.33, 22.51], [3.2, 6.45, 23.43], [1.07, 4.99, 23.68], [3.2, 1.66, 23.88], [1.07, 9.87, 0.56], [3.2, 11.46, 0.59], [1.07, 7.28, 0.99], [3.2, 8.84, 1.77], [1.07, 9.48, 22.51], [3.2, 13.6, 23.43], [1.07, 12.14, 23.68], [3.2, 8.81, 23.88], [1.07, 4.8, 2.08], [3.2, 6.29, 2.35], [1.07, 2.22, 3.14], [3.2, 3.77, 3.31], [1.07, 6.83, 3.84], [3.2, 1.19, 4.28], [1.07, 4.27, 4.78], [3.2, 5.81, 5.04], [1.07, 1.7, 5.75], [3.2, 3.22, 6.01], [1.08, 6.32, 6.54], [3.2, 0.68, 6.9], [1.07, 3.74, 7.46], [3.2, 5.28, 7.65], [1.06, 1.23, 8.4], [3.21, 2.72, 8.69], [1.1, 5.76, 9.14], [3.22, 0.1, 9.45], [1.02, 3.23, 10.2], [3.18, 4.76, 10.29], [1.13, 6.56, 11.56], [3.15, 4.47, 12.69], [0.99, 2.98, 12.87], [3.2, 6.98, 13.3], [1.08, 5.49, 13.87], [3.2, 2.42, 14.32], [1.05, 0.93, 14.61], [3.18, 4.96, 15.35], [1.05, 3.42, 15.55], [3.19, 0.35, 16.08], [1.06, 5.99, 16.46], [3.19, 2.89, 17.0], [1.06, 1.36, 17.27], [3.19, 5.47, 17.95], [1.06, 3.93, 18.22], [3.19, 0.84, 18.76], [1.06, 6.47, 19.15], [3.19, 3.39, 19.68], [1.06, 1.87, 19.91], [3.19, 5.93, 20.63], [1.06, 4.4, 20.91], [3.2, 1.34, 21.34], [1.06, 6.97, 21.79], [3.2, 3.91, 22.4], [1.07, 11.96, 2.08], [3.2, 13.45, 2.34], [1.07, 9.37, 3.14], [3.2, 10.92, 3.31], [1.07, 13.98, 3.83], [3.2, 8.34, 4.3], [1.07, 11.42, 4.77], [3.2, 12.97, 5.04], [1.07, 8.84, 5.76], [3.2, 10.38, 6.0], [1.07, 13.48, 6.51], [3.2, 7.83, 6.94], [1.08, 10.92, 7.46], [3.21, 12.43, 7.67], [1.09, 8.37, 8.41], [3.21, 9.89, 8.69], [1.04, 12.95, 9.07], [3.18, 7.27, 9.73], [1.12, 10.46, 10.11], [3.23, 11.98, 10.31], [0.01, 8.59, 11.36], [3.04, 9.2, 11.5], [0.99, 12.67, 11.59], [3.2, 11.67, 12.71], [1.09, 10.21, 12.93], [3.19, 14.15, 13.43], [1.05, 12.64, 14.01], [3.19, 9.56, 14.31], [1.05, 8.07, 14.6], [3.2, 12.12, 15.34], [1.06, 10.59, 15.56], [3.19, 7.51, 16.07], [1.06, 13.14, 16.51], [3.19, 10.05, 17.02], [1.06, 8.5, 17.27], [3.2, 12.62, 17.96], [1.06, 11.08, 18.23], [3.19, 7.99, 18.76], [1.06, 13.62, 19.16], [3.19, 10.55, 19.68], [1.06, 9.02, 19.91], [3.2, 13.08, 20.63], [1.06, 11.56, 20.92], [3.2, 8.49, 21.34], [1.06, 14.12, 21.79], [3.2, 11.06, 22.4], [1.47, 0.87, 11.39]]}, "notes_on_the_results": {"doubts": ["For Sn as an interstitial, or on a site beside an interstitial Ru atom, at the boundary: in this narrow cell it can travel through its periodic image, by a closed row of displaced atoms or by leaving a part of itself behind, which is no lone defect's route. Such forms, and the hops whose proposed paths do so, were set aside. ", "For Sn as an interstitial, or on a site beside an interstitial Ru atom, at the boundary: its highest hop along [4-510] moves 4 atoms at once, by 10.4 Å in all, in a cell only 8.3 Å wide, so its barrier may depend on that width."]}, "run_times": ["search for forms and paths on the learned potential PET-MAD, 37 runs (95 to 109 atoms): 2 to 2,326 s each on 8 vCPUs (AMD EPYC, AMD EPYC 9755, Intel Xeon).", "search for forms and paths on the learned potential PET-MAD, 4 runs (107 to 109 atoms): 34 to 3,873 s each on 16 vCPUs (AMD EPYC, AMD EPYC 9755).", "force constants on the learned potential PET-MAD, from which DFT's optimiser starts, 29 runs (107 to 109 atoms): 28 to 237 s each on 8 vCPUs (AMD EPYC, AMD EPYC 9755, Intel Xeon).", "r²SCAN relaxations of forms, paths and saddles in the DFT code, 38 runs (107 to 109 atoms): 11 to 137 s each on one H100.", "r²SCAN single point, with a search for lower electronic states, in the DFT code, 25 runs (107 to 109 atoms): 35 to 69 s each on one H100.", "PBEsol stresses of the perfect crystal, for its lattice, in the DFT code (2 atoms): 13 s on 16 vCPUs (AMD EPYC).", "PBEsol single point, with a search for lower electronic states, in the DFT code, 14 runs (95 to 109 atoms): 238 to 826 s each on 8 vCPUs (AMD EPYC, AMD EPYC 9755, Intel Xeon).", "RPBE stresses of the perfect crystal, for its lattice, in the DFT code (2 atoms): 13 s on 16 vCPUs (AMD EPYC).", "RPBE single point, with a search for lower electronic states, in the DFT code, 14 runs (95 to 109 atoms): 251 to 894 s each on 8 vCPUs (AMD EPYC, AMD EPYC 9755, Intel Xeon).", "r²SCAN single point, with a search for lower electronic states, in the DFT code (108 atoms): 37 s on one H200.", "r²SCAN relaxations of forms, paths and saddles in the DFT code, 7 runs (95 to 96 atoms): 186 to 568 s each on 8 vCPUs (AMD EPYC, AMD EPYC 9755).", "r²SCAN single point, with a search for lower electronic states, in the DFT code, 7 runs (95 to 96 atoms): 676 to 1,143 s each on 8 vCPUs (AMD EPYC, AMD EPYC 9755)."]}